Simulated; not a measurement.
{"formula": "Ni2RhTe6", "space_group": "P-31m", "property": "surface energy and work function", "of": {"face": "(0 0 0 1)", "termination": "3 Te, with Ni2Rh at 1.30 Å beneath it as cut"}, "method": {"name": "r²SCAN+rVV10 on a slab", "program": "dft", "known_error": "In our r²SCAN tests, work functions were 0.2 eV too low on average and up to 0.7 (37 faces of 16 crystals), and five elements' mean surface energies within 21% of measurement; compounds' are untested."}, "notes": ["The surface stress is rough: in our test on one face of a metal, it went from 0.8 to 1.9 N/m with the mesh and the thickness.", "Layers, chains or molecules can stay where the learned potential left them, with forces under the limit, so the outer atoms' moves are unsure.", "The cut breaks no bond between nearest neighbours.", "The slab is bare and stoichiometric. A learned potential (PET-OMat) chose its cut and starting positions, from which r²SCAN+rVV10 relaxed it. A reconstruction may have been missed, and no other thickness was tried.", "The values leave out spin–orbit coupling."], "values": {"surface_energy_J_per_m2": 0.31, "cleavage_energy_meV_per_A2": 38.5, "work_function_eV": 4.78, "tensile_surface_stress_averaged_over_directions_N_per_m": 0.8, "outer_atoms_move_out_from_slab_middle_A": {"Te": 0.05}}, "structure": {"cell": {"a": 6.748, "c": 5.298}, "sites": [["Ni", "2c", "1/3", "2/3", 0], ["Rh", "1a", 0, 0, 0], ["Te", "6k", 0.3398, 0, 0.2454]], "relaxed_in": "r²SCAN+rVV10", "starting_structure": "a calculated one from the Alexandria database", "slab": {"atoms": 27, "thickness_A": 15.9, "surface_cell": {"a": 6.75, "b": 6.75, "gamma": 120.0}}}, "ground_state": {"method": "r²SCAN+rVV10", "program": "dft", "energy_above_hull_meV_per_atom": 0, "magnetic_order": "none"}, "run_times": {"this_property": ["The learned potential PET-OMat, first guess at the structure, which DFT may not use (9 atoms): 8 s on 4 vCPUs (AMD EPYC).", "The learned potential PET-OMat, screening and relaxations of candidate slabs, 3 runs (at most 112 atoms): from 66 s (1 face) to 3.3 min (13 faces) on 16 vCPUs (AMD EPYC), summing to 5.8 min.", "r²SCAN+rVV10 relaxation in a fixed cell, 4 runs (cell with vacuum): from 43 s (27 atoms, 36 k-points, 5 steps) to 8.2 min (45 atoms, 18 k-points, 14 steps) on 16 vCPUs (Intel Xeon), summing to 15 min.", "r²SCAN+rVV10 single point, 7 runs: from 13 s (9 atoms, 1,053 k-points) to 5.5 min (45 atoms, 45 k-points, cell with vacuum) on 16 vCPUs (Intel Xeon), summing to 15 min.", "Together these used 9.5 vCPU-hours.", "These runs were for 4 cuts of its faces together."]}}